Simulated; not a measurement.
{"formula": "Sr4Al6O12(SO4)", "space_group": "I-43m", "property": "surface energy and band edges", "of": {"face": "(1 1 0)", "terminations": ["2 Al, with O at 0.45 Å and 2 O at 0.55 Å beneath it as cut", "O, with Sr2O4S at 1.21 Å beneath it as cut"]}, "method": {"name": "r²SCAN on a slab", "program": "dft"}, "notes": ["The cut breaks 7.8 Sr–O (2.42 to 2.73 Å) and 3.1 Al–O (1.74 Å) bonds per nm², for the two new faces together.", "The slab's two sides differ, so its energy and stress are their means, and any pair of numbers is in the order of the terminations.", "The slab is bare and stoichiometric. A learned potential (PET-OMat) chose its cut.", "The remaining notes are on the crystal's structure and ground state.", "The gap in r²SCAN is typically 20 to 30% too narrow, by our tests."], "caution": "Some of these results are doubtful; see the notes after them.", "values": {"mean_surface_energy_J_per_m2": null, "ionisation_energy_eV": null, "electron_affinity_eV": null}, "structure": {"cell": {"a": 9.494}, "sites": [["Sr", "8c", 0.2374, 0.2374, 0.2374], ["Al", "12d", 0.25, 0.5, 0], ["S", "2a", 0, 0, 0], ["O", "8c", 0.0899, 0.0899, 0.0899], ["O", "24g", 0.1588, 0.1588, 0.4902]], "relaxed_in": "r²SCAN", "starting_structure": "a calculated one from the Open Quantum Materials Database", "slab": {"atoms": 81, "thickness_A": 20.1, "surface_cell": {"a": 8.22, "b": 8.22, "gamma": 109.5}}}, "ground_state": {"method": "r²SCAN", "program": "dft", "energy_above_hull_meV_per_atom": 9, "magnetic_order": "none"}, "notes_on_the_results": {"notes": ["As cut, the slab has an electric field inside, from a polar cut or from charge that passes between its sides, and it wasn't relaxed. Another termination of this face needn't have one. Such a field tilts a slab's levels, and makes its energy depend on its thickness. So its figures are unreliable, and none is given as a value.", "The remaining notes are on the crystal's structure and ground state.", "The crystal lies 9 meV per atom above another structure of this formula, in space group Aem2."], "on_the_method": {"known_error": "None applies, since it gives no value."}}, "run_times": {"this_property": ["The learned potential PET-OMat, first guess at the structure, which DFT may not use (27 atoms): 10 s on 4 vCPUs (AMD EPYC).", "The learned potential PET-OMat, screening and relaxations of candidate slabs, 8 runs: from 8 s (at most 128 atoms) to 8.4 min (at most 128 atoms, 5 faces) on 16 vCPUs, summing to 42 min.", "r²SCAN single point, 24 runs: from 6 s (27 atoms, 36 k-points) to 18 min (135 atoms, 35 k-points, cell with vacuum) on 16 vCPUs, summing to 76 min.", "r²SCAN single point, 4 runs (27 atoms): from 33 s (54 k-points) to 90 s (48 k-points) on 4 vCPUs (Intel Xeon), summing to 4.0 min.", "r²SCAN relaxation in a fixed cell, 2 runs (4 k-points, cell with vacuum): 49 s (81 atoms, 10 steps) and 3.3 min (135 atoms, 9 steps) on 16 vCPUs.", "r²SCAN single point with band energies (135 atoms, 6 k-points, bands at 17 k-points, cell with vacuum): 1.9 min on 16 vCPUs (AMD EPYC).", "r²SCAN single point with band energies (27 atoms, 3×3×3 k-mesh, bands at 1 k-point): 22 s on 4 vCPUs (Intel Xeon).", "HSE06 single point (27 atoms, 3×3×3 k-mesh): 10 s on 16 vCPUs (AMD EPYC).", "Together these used 33 vCPU-hours.", "These runs were for 7 cuts of its faces together."]}}